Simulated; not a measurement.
{"formula": "Ba6Y2Ti4O17", "space_group": "P6_3/mmc", "property": "surface energy and band edges", "of": {"face": "(1 0 -1 0)", "termination": "2 O (out of Ba4Ti4O6), with 2 O at 0.93 Å, Ba4Ti4O4 (out of Ba4Ti4O6) at 1.68 Å and 8 O at 2.53 Å beneath it as cut"}, "method": {"name": "r²SCAN on a slab, with HSE06 for the band edges that are marked so", "program": "dft", "known_error": "In our tests on ten faces, ionisation energies were on average 0.4 eV off in HSE06 and 0.8 in r²SCAN, and up to 1.1 and 1.7 too low (MgO), and seven faces' affinities 0.3 and 0.4 eV off on average, and up to 0.9 and 1.2; the surface energy is untested."}, "notes": ["The band edges are the crystal's own, and leave out the face's states in the gap.", "The cut isn't flat, but goes round some atoms.", "The cut breaks 24.9 Ba–O (2.72 to 3.00 Å), 2.3 Ti–O (1.91 Å) and 2.3 Y–O (2.27 Å) bonds per nm², besides 2.3 Ba–O (3.43 Å) contacts, for the two new faces together.", "The slab is bare and stoichiometric. A learned potential (PET-OMat) chose its cut and starting positions, from which r²SCAN relaxed it, with its middle held. A reconstruction may have been missed.", "The remaining notes are on the crystal's structure and ground state.", "In a wide-gap oxide of Ti, V, Nb, Ta, Mo or W, the gap in r²SCAN is typically 0 to 15% below the measured edge of absorption, by our tests."], "values": {"surface_energy_J_per_m2": 1.46, "ionisation_energy_eV": 5.83, "electron_affinity_eV": 2.61, "ionisation_energy_hse06_eV": 6.54, "electron_affinity_hse06_eV": 2.19, "gap_at_face_eV": 0.83, "filled_surface_states_above_valence_top_eV": 1.22, "empty_surface_states_below_conduction_bottom_eV": 1.17, "tensile_surface_stress_averaged_over_directions_N_per_m": 0.5, "outer_atoms_move_out_from_slab_middle_A": {"O": -0.47}}, "structure": {"cell": {"a": 5.934, "c": 29.719}, "sites": [["Ba", "2a", 0, 0, 0], ["Ba", "2b", 0, 0, 0.25], ["Ba", "4f", "1/3", "2/3", 0.0897], ["Ba", "4f", "1/3", "2/3", 0.6843], ["Y", "4e", 0, 0, 0.1268], ["Ti", "4f", "1/3", "2/3", 0.2039], ["Ti", "4f", "1/3", "2/3", 0.5543], ["O", "4f", "1/3", "2/3", 0.005], ["O", "6h", 0.4819, 0.9638, 0.25], ["O", "12k", 0.1681, 0.3362, 0.5772], ["O", "12k", 0.1757, 0.3514, 0.1698]], "relaxed_in": "r²SCAN", "starting_structure": "a measured one from the Crystallography Open Database", "slab": {"atoms": 174, "thickness_A": 15.4, "surface_cell": {"a": 5.93, "b": 29.72, "gamma": 90.0}}}, "ground_state": {"method": "r²SCAN", "program": "dft", "energy_above_hull_meV_per_atom": 0, "magnetic_order": "none"}, "notes_on_the_results": {"notes": ["Another cut of this face gives 1.49 J/m²."]}, "run_times": {"this_property": ["The learned potential PET-OMat, first guess at the structure, which DFT may not use (58 atoms): 12 s on 4 vCPUs (AMD EPYC).", "The learned potential PET-OMat, screening and relaxations of candidate slabs, 6 runs: from 8 s (at most 128 atoms) to 9.3 min (at most 200 atoms, 4 faces) on 16 vCPUs, summing to 32 min.", "r²SCAN single point, 17 runs: from 24 s (116 atoms, 8 k-points) to 27 min (174 atoms, 20 k-points, cell with vacuum) on 16 vCPUs (Intel Xeon), summing to 1.7 h.", "r²SCAN single point, 5 runs (cell with vacuum): from 20 min to 42 min (both of those: 232 atoms, 20 k-points) on 32 vCPUs (Intel Xeon), summing to 2.4 h.", "r²SCAN single point, 2 runs (58 atoms, 20 k-points): 71 to 85 s each on 4 vCPUs (Intel Xeon).", "r²SCAN relaxation in a fixed cell, 6 runs (cell with vacuum): from 1.7 min (116 atoms, 3 k-points, 9 steps) to 23 min (174 atoms, 14 k-points, 7 steps) on 16 vCPUs (Intel Xeon), summing to 40 min.", "r²SCAN relaxation in a fixed cell (232 atoms, 14 k-points, cell with vacuum, 11 steps): 31 min on 32 vCPUs (Intel Xeon).", "r²SCAN single point with band energies, 2 runs (174 atoms, 5 k-points, bands at 13 k-points, cell with vacuum): 4.2 to 5.4 min each on 16 vCPUs (Intel Xeon).", "r²SCAN single point with band energies (58 atoms, 16 k-points, bands at 1 k-point): 34 s on 4 vCPUs (Intel Xeon).", "r²SCAN single point with band energies (232 atoms, 20 k-points, bands at 12 k-points, cell with vacuum): 47 min on 32 vCPUs (Intel Xeon).", "HSE06 single point (58 atoms, 16 k-points): 74 s on 32 vCPUs (Intel Xeon).", "HSE06 single point, 2 runs (116 atoms, 3 k-points, cell with vacuum): 4.9 to 10 min each on 16 vCPUs (Intel Xeon).", "Together these used 171 vCPU-hours.", "These runs were for 6 cuts of its faces together."]}}